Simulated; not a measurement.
{"material": "amorphous SiO₂/largely crystalline HfO₂ with an oxide layer of 50% In and 50% Nd", "family": "dipole layers between amorphous silica and largely crystalline hafnia", "design": {"dopant": "Nd", "codopant": "In", "share": 50}, "added_cations_1e14_per_cm2": {"In": 3.63, "Nd": 3.63}, "method": "Learned potentials made this structure. NEP89 quenched the two films, and PET-MAD relaxed them, and then, with every mass set to 25 u, melted the middle of the stack at 5000 K, held it at 3200 K for 4.5 ps, cooled it to 1400 K in 9 ps and then to 100 K, and relaxed it. r²SCAN in our DFT code at 500 eV (PAW, Γ point, dipole correction) then relaxed it for up to 12 steps, towards 0.12 eV/Å. Atoms tagged 0 stayed where the potentials put them, and those tagged 2 moved as one body. The undoped stacks' and crystalline oxides' values were calculated beforehand in our DFT code, with the same PAW files. A threshold shift is the vacuum step of a blank, which is the same stack with a layer of HfO₂, less this stack's. The learned potential is poor for open 4f shells, so it melted La in place of Nd, and only the DFT relaxation tells the two apart. There Nd is trivalent, with its 4f electrons held in the core, so their levels are left out of the gap.", "check_against_measurements": "This method missed its check: for six elements, differences between mean shifts were 0.32 V off, where 0.25 was allowed and predicting no change gives 0.44. That supports a large change's direction, and not its size. The other quantities are unchecked. No measured shift was compared for In. No measured shift was compared for Nd.", "limits": "There is no silicon channel, gate metal or fixed charge, and the layer was put at the interface by hand. The potentials have no explicit long-range electrostatics. PET-MAD's energies favour large dipoles more than r²SCAN's do, so it probably exaggerates differences between layers. The slab's free faces can set its gap. The melt's height is fixed by an assumed volume for each oxide, which the added thickness mostly repeats.", "note": "This is one small glass. Its step scatters from glass to glass by 0.6 to 1.2 V, depending on the layer, so only the mean of many is a prediction. A state's shares are as our DFT code divides it among the atoms, and another division would give other shares.", "caution": "Some of these results are doubtful; see the notes after them.", "zero_of_the_shifts": "The blank only adds HfO₂ to HfO₂, which should shift nothing, yet its vacuum step lies 0.26 ± 0.05 V from that of the stack with no layer, for an unknown cause. So the zero of these shifts is unsure by about that much, and those from the blank were mostly more negative than the measured ones.", "threshold_shift_of_all_cells_V": {"mean": -0.443, "standard_error": 0.072, "cells": 127, "mean_from_the_stack_with_no_layer": -0.181}, "r2SCAN": {"vacuum_step_hafnia_less_silica_eV": -1.774, "slab_gap_eV": 2.525, "highest_filled_state_shares": {"O": 0.95, "Si": 0.04, "Hf": 0.0, "Nd": 0.0, "In": 0.01}, "lowest_empty_state_shares": {"O": 0.5, "Si": 0.0, "Hf": 0.1, "Nd": 0.0, "In": 0.39}, "threshold_shift_V": 0.806, "largest_force_left_eV_per_angstrom": 0.09, "dopants": {"In": {"effective_coordination_number": 4.09, "oxygen_bond_angstrom": 2.099, "share_of_its_oxygens_on_Si": 0.53, "share_of_its_oxygens_on_Hf": 0.53}, "Nd": {"effective_coordination_number": 6.21, "oxygen_bond_angstrom": 2.449, "share_of_its_oxygens_on_Si": 0.5, "share_of_its_oxygens_on_Hf": 0.68}}, "Si_O_Si_bridges": 39, "oxygens_on_one_Si": 18, "O_O_bonds": 0}, "structure_from_the_learned_potentials": {"cell_angstrom": [10.5, 10.5, 29.0], "elements": "O O O Si O O Si O O Si Si Si O O Si Si O Si O Si O Si Si Si O O Si O Si O O O Si Si O O Si O O Si O O Si O O O O O O O O O O Si O Si Si O O Si O O O O O O O O Si O O O O Hf Hf O O O O O O O O Hf Hf O O Hf O O O Hf O O O O Hf Hf O O O O Hf O Hf O O O Hf O Hf Hf O O O O O Hf Hf Hf O O O Hf Hf O O Hf O Hf O O O Hf O Hf O O O O Hf O Hf O Nd O O Nd O O O Nd O O In O O In O Nd In In O O", "tags": "01101111001111000100001000001101110101111011110100001100111001111000101021211221222121121211111111222211122221221211122112212211122222112112221111111111111111111111", "positions_angstrom": [[9.99, 1.163, 5.209], [6.947, 1.241, 10.727], [4.087, 5.585, 12.8], [6.334, 0.602, 6.999], [10.173, 8.208, 9.167], [6.296, 3.505, 12.114], [0.456, 4.251, 11.062], [0.416, 9.583, 11.148], [8.33, 4.993, 7.702], [7.31, 4.896, 8.966], [0.036, 1.798, 9.105], [4.123, 8.629, 9.702], [8.209, 9.432, 10.472], [0.296, 0.168, 14.191], [10.016, 8.405, 7.59], [2.273, 7.023, 6.819], [2.165, 5.665, 5.921], [8.439, 6.185, 11.32], [5.89, 4.426, 8.285], [10.462, 2.546, 5.998], [2.137, 4.033, 7.99], [7.879, 7.685, 5.776], [4.282, 0.601, 11.364], [8.198, 4.75, 6.085], [9.816, 9.944, 7.089], [5.176, 10.099, 6.447], [4.969, 8.501, 6.669], [7.59, 0.715, 5.981], [7.4, 2.705, 11.199], [7.545, 6.18, 9.949], [8.616, 7.689, 7.213], [5.068, 0.607, 12.773], [1.452, 0.053, 15.284], [9.666, 8.739, 10.596], [2.608, 6.528, 8.344], [7.701, 3.609, 9.894], [9.007, 10.452, 5.764], [0.768, 9.974, 16.654], [2.722, 0.079, 11.606], [7.78, 0.296, 9.723], [1.949, 7.108, 13.271], [3.49, 7.952, 6.225], [5.4, 4.812, 16.148], [9.563, 5.042, 11.383], [9.169, 1.031, 9.432], [4.385, 8.006, 13.637], [8.546, 9.016, 5.012], [1.141, 3.691, 12.399], [6.987, 0.029, 8.364], [0.841, 7.789, 6.868], [8.214, 6.169, 5.242], [1.482, 3.083, 5.638], [3.858, 7.615, 11.02], [3.48, 7.076, 12.57], [6.249, 7.796, 5.931], [5.566, 3.624, 6.886], [2.542, 5.132, 9.146], [7.486, 5.998, 12.608], [1.29, 0.842, 9.411], [2.477, 4.132, 6.406], [10.492, 2.224, 7.581], [0.086, 3.059, 10.064], [4.885, 9.952, 10.318], [2.587, 9.144, 9.386], [4.082, 3.92, 15.888], [5.664, 2.043, 7.199], [4.088, 3.887, 6.258], [4.992, 8.235, 8.258], [1.753, 10.143, 10.384], [6.736, 4.058, 5.838], [1.353, 5.306, 10.244], [9.41, 3.754, 5.655], [3.624, 0.401, 21.974], [8.309, 0.544, 19.702], [2.211, 5.658, 22.459], [1.609, 3.241, 17.824], [2.602, 9.099, 20.287], [8.832, 2.159, 23.938], [8.834, 9.155, 23.94], [4.074, 3.48, 18.801], [1.096, 0.408, 22.174], [6.347, 3.91, 22.174], [0.774, 9.159, 23.986], [7.707, 4.101, 13.596], [10.128, 0.408, 23.566], [2.767, 5.656, 20.379], [7.032, 8.51, 17.808], [2.212, 9.158, 22.459], [5.264, 0.31, 19.299], [8.833, 5.66, 23.941], [0.346, 4.833, 19.642], [8.021, 2.678, 16.902], [9.828, 1.852, 16.543], [6.211, 9.386, 15.517], [7.588, 9.192, 20.33], [8.907, 7.761, 14.78], [3.446, 7.38, 19.549], [3.357, 2.37, 16.884], [8.876, 7.402, 21.981], [3.582, 9.156, 23.932], [8.876, 0.403, 21.983], [0.774, 2.159, 23.987], [0.13, 5.861, 17.823], [7.462, 0.894, 17.779], [0.531, 1.186, 17.967], [6.348, 0.41, 22.173], [3.623, 3.905, 21.976], [1.095, 3.908, 22.171], [4.876, 7.408, 23.561], [7.516, 2.412, 20.244], [7.464, 9.159, 22.466], [2.21, 2.159, 22.458], [6.385, 4.928, 14.859], [6.022, 2.158, 23.987], [7.811, 2.637, 14.997], [8.597, 2.657, 12.318], [2.561, 0.827, 18.138], [4.875, 0.407, 23.559], [10.128, 3.907, 23.565], [9.104, 3.848, 19.887], [2.268, 2.032, 20.404], [1.097, 7.407, 22.173], [6.349, 7.41, 22.176], [2.242, 3.87, 19.648], [4.876, 3.908, 23.56], [6.022, 5.658, 23.988], [5.42, 6.646, 19.429], [5.567, 9.93, 17.501], [4.064, 8.653, 17.92], [7.462, 2.159, 22.466], [3.581, 2.156, 23.929], [3.583, 5.659, 23.93], [0.776, 5.657, 23.985], [10.128, 7.407, 23.565], [4.693, 0.94, 16.352], [7.468, 7.436, 19.39], [3.625, 7.404, 21.974], [9.76, 10.216, 18.655], [1.999, 6.749, 18.198], [8.873, 3.906, 21.983], [7.463, 5.659, 22.468], [6.022, 9.16, 23.987], [3.424, 0.365, 19.872], [9.228, 7.129, 18.34], [10.5, 2.449, 13.954], [6.326, 4.091, 17.338], [4.164, 2.088, 10.796], [2.874, 7.394, 15.985], [9.513, 4.723, 14.177], [9.34, 7.519, 11.62], [4.987, 6.365, 16.326], [8.966, 9.288, 16.465], [3.898, 4.857, 9.884], [0.715, 6.321, 15.96], [10.475, 6.579, 13.98], [1.986, 1.618, 15.547], [9.922, 2.038, 19.507], [4.616, 10.202, 14.441], [7.579, 5.375, 20.16], [6.517, 7.298, 14.4], [5.744, 4.517, 19.415], [4.259, 3.933, 11.61], [9.027, 4.237, 17.858], [2.729, 9.602, 15.031]]}, "structure_after_r2SCAN": {"cell_angstrom": [10.5, 10.5, 29.0], "elements": "O O O Si O O Si O O Si Si Si O O Si Si O Si O Si O Si Si Si O O Si O Si O O O Si Si O O Si O O Si O O Si O O O O O O O O O O Si O Si Si O O Si O O O O O O O O Si O O O O Hf Hf O O O O O O O O Hf Hf O O Hf O O O Hf O O O O Hf Hf O O O O Hf O Hf O O O Hf O Hf Hf O O O O O Hf Hf Hf O O O Hf Hf O O Hf O Hf O O O Hf O Hf O O O O Hf O Hf O Nd O O Nd O O O Nd O O In O O In O Nd In In O O", "tags": "01101111001111000100001000001101110101111011110100001100111001111000101021211221222121121211111111222211122221221211122112212211122222112112221111111111111111111111", "positions_angstrom": [[9.99, 1.163, 5.209], [7.009, 1.21, 10.727], [4.306, 5.554, 12.776], [6.334, 0.602, 6.999], [10.212, 8.229, 9.156], [6.452, 3.535, 12.053], [0.452, 4.208, 11.041], [0.464, 9.614, 11.141], [8.33, 4.993, 7.702], [7.31, 4.896, 8.966], [0.064, 1.753, 9.083], [4.189, 8.635, 9.702], [8.238, 9.394, 10.49], [0.355, 0.076, 14.119], [10.016, 8.405, 7.59], [2.273, 7.023, 6.819], [2.165, 5.665, 5.921], [8.498, 6.216, 11.286], [5.89, 4.426, 8.285], [10.462, 2.546, 5.998], [2.137, 4.033, 7.99], [7.879, 7.685, 5.776], [4.322, 0.684, 11.265], [8.198, 4.75, 6.085], [9.816, 9.944, 7.089], [5.176, 10.099, 6.447], [4.969, 8.501, 6.669], [7.59, 0.715, 5.981], [7.51, 2.674, 11.143], [7.56, 6.175, 9.953], [8.616, 7.689, 7.213], [5.063, 0.797, 12.69], [1.652, -0.012, 15.067], [9.728, 8.757, 10.584], [2.608, 6.528, 8.344], [7.753, 3.572, 9.82], [9.007, 10.452, 5.764], [1.043, 9.901, 16.468], [2.76, 0.186, 11.538], [7.811, 0.255, 9.711], [2.227, 7.123, 13.258], [3.49, 7.952, 6.225], [5.631, 4.74, 15.989], [9.513, 4.965, 11.396], [9.217, 0.954, 9.422], [4.703, 7.964, 13.604], [8.546, 9.016, 5.012], [1.191, 3.677, 12.357], [6.987, 0.029, 8.364], [0.841, 7.789, 6.868], [8.214, 6.169, 5.242], [1.482, 3.083, 5.638], [4.05, 7.611, 11.007], [3.745, 7.053, 12.545], [6.249, 7.796, 5.931], [5.566, 3.624, 6.886], [2.505, 5.139, 9.147], [7.583, 6.104, 12.607], [1.331, 0.796, 9.326], [2.477, 4.132, 6.406], [10.492, 2.224, 7.581], [0.113, 2.994, 10.068], [4.926, 9.982, 10.292], [2.633, 9.094, 9.435], [4.404, 3.774, 15.624], [5.664, 2.043, 7.199], [4.088, 3.887, 6.258], [4.992, 8.235, 8.258], [1.8, 10.151, 10.354], [6.736, 4.058, 5.838], [1.262, 5.308, 10.192], [9.41, 3.754, 5.655], [4.012, 0.353, 21.729], [8.575, 0.49, 19.449], [2.599, 5.609, 22.214], [1.876, 3.161, 17.601], [2.962, 9.053, 20.051], [9.22, 2.111, 23.694], [9.222, 9.107, 23.695], [4.352, 3.434, 18.528], [1.484, 0.36, 21.929], [6.735, 3.861, 21.929], [1.162, 9.11, 23.741], [7.948, 4.164, 13.436], [10.516, 0.359, 23.321], [3.13, 5.599, 20.129], [7.371, 8.45, 17.494], [2.6, 9.109, 22.214], [5.61, 0.25, 19.076], [9.221, 5.611, 23.696], [0.667, 4.768, 19.422], [8.26, 2.676, 16.712], [10.05, 1.753, 16.347], [6.585, 9.477, 15.265], [7.91, 9.138, 20.082], [9.147, 7.763, 14.704], [3.776, 7.338, 19.286], [3.586, 2.291, 16.632], [9.264, 7.354, 21.737], [3.97, 9.107, 23.687], [9.264, 0.355, 21.738], [1.162, 2.11, 23.742], [0.45, 5.839, 17.633], [7.717, 0.851, 17.512], [0.806, 1.122, 17.759], [6.736, 0.362, 21.929], [4.011, 3.857, 21.731], [1.483, 3.859, 21.926], [5.264, 7.359, 23.316], [7.828, 2.378, 19.998], [7.852, 9.11, 22.222], [2.598, 2.11, 22.214], [6.713, 4.923, 14.8], [6.41, 2.11, 23.742], [8.13, 2.635, 14.811], [8.74, 2.588, 12.228], [2.841, 0.756, 17.925], [5.263, 0.358, 23.314], [10.516, 3.859, 23.32], [9.418, 3.798, 19.642], [2.634, 1.988, 20.172], [1.485, 7.359, 21.928], [6.737, 7.361, 21.931], [2.553, 3.814, 19.41], [5.264, 3.859, 23.315], [6.41, 5.609, 23.743], [5.739, 6.607, 19.171], [5.891, 9.891, 17.261], [4.383, 8.619, 17.648], [7.85, 2.111, 22.221], [3.969, 2.108, 23.684], [3.971, 5.611, 23.686], [1.164, 5.608, 23.741], [10.516, 7.359, 23.32], [4.915, 0.845, 16.148], [7.792, 7.402, 19.109], [4.013, 7.355, 21.729], [9.973, 10.165, 18.364], [2.315, 6.722, 17.983], [9.261, 3.858, 21.738], [7.851, 5.61, 22.223], [6.41, 9.112, 23.742], [3.767, 0.319, 19.626], [9.549, 7.03, 18.209], [10.574, 2.391, 13.874], [6.59, 4.043, 17.176], [4.254, 2.143, 10.624], [3.108, 7.398, 15.785], [9.738, 4.725, 14.1], [9.494, 7.477, 11.556], [5.145, 6.267, 16.182], [9.205, 9.576, 16.08], [3.846, 4.899, 9.918], [1.053, 6.26, 15.78], [10.707, 6.574, 13.894], [2.163, 1.562, 15.313], [10.222, 1.959, 19.31], [4.865, 10.133, 14.247], [7.894, 5.326, 19.934], [6.81, 7.266, 14.496], [6.014, 4.481, 19.229], [4.387, 3.924, 11.563], [9.337, 4.181, 17.623], [2.926, 9.557, 14.772]]}, "notes_on_the_results": {"known_limit": "Where our DFT code holds a lanthanide's 4f shell in the core, it uses pslibrary's PAW files with an added f projector. That projector was set by agreement with VASP, so a repeat in VASP isn't wholly independent. "}, "run_times": ["melt and quench of 2 cells with the learned potential PET-MAD, 64 runs (164 atoms): 2,757 to 4,960 s each on 4 vCPUs (AMD EPYC, Intel Xeon).", "r²SCAN relaxation in our DFT code, 127 runs (164 atoms): 118 to 1,465 s each on 16 vCPUs (AMD EPYC, Intel Xeon).", "HSE06 single point in our DFT code, 4 runs (164 atoms): 840 to 1,235 s each on 16 vCPUs (Intel Xeon)."]}